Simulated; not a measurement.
{"formula": "Mg2ZnSeS2", "space_group": "Cmc2_1", "property": "point defect", "of": {"defect": "Ni on Mg's site"}, "method": {"name": "HSE06 supercell at one k-point, with the atoms held where r²SCAN left them after a search in PBEsol, and corrected for its size", "program": "VASP 6.6.1, with our DFT code for the band gap and the permittivities, and pydefect 0.10.1 for the correction", "known_error": "Twelve levels of V to Ni in five semiconductors, none an oxide or halide, lay 0.2 eV too near the valence band on average and up to 0.75."}, "notes": ["Charges from +4 to −2 were calculated, in a supercell of 48 atoms whose images lie 9.6 Å apart. There, at one mean-value k-point, away from Γ, VASP relaxed 32 defect structures with PBEsol, and then, with r²SCAN, the best at each charge that the defect held. A relaxation stops, often at its first step in the second functional, once it is predicted to gain under 4 meV more in the first or 8 meV in the second, and that gain is counted. One that runs out of steps may have up to 50 meV left. The size correction (after Kumagai and Oba) uses a static permittivity of 7.0 to 7.6 by axis.", "VASP then ran HSE06 on four of the defect's structures and on the perfect cell, with the atoms held. Those are the states that were stable in r²SCAN or might become so, with any other spin that lay lowest in PBEsol but that neither of the two could hold, and the hybrid hasn't tested any other charge. The valence-band top is the perfect cell's highest level, moved by r²SCAN's step from its k-point to the true top, and the gap of 3.8 eV is HSE06's by our DFT code.", "Where Ni has a partly filled d or f shell, its levels are less sure, since its structures and spins come from semilocal functionals, and a hybrid too can misplace such a shell.", "An electron that might trap itself beside it wasn't sought. Only the nearest neighbours are listed, so longer bonds may be left out.", "The remaining notes are on the crystal's structure and ground state.", "The gap in r²SCAN is typically 20 to 30% too narrow, by our tests."], "caution": "Some of these results are doubtful; see the notes after them.", "structure": {"cell": {"a": 11.991, "b": 6.971, "c": 6.532}, "sites": [["Mg", "8b", 0.1706, 0.1625, 0], ["Zn", "4a", 0, 0.3251, 0.4845], ["Se", "4a", 0, 0.3421, 0.8607], ["S", "8b", 0.163, 0.1692, 0.3759]], "relaxed_in": "r²SCAN", "starting_structure": "a calculated one from the Alexandria database"}, "values": {"host_band_gap_eV": 3.81, "stable_charges": [1, 0, -1], "transition_levels": [{"charges": "+1/0", "above_valence_band_eV": 0.13, "below_conduction_band_eV": 3.68}, {"charges": "0/-1", "above_valence_band_eV": 2.67, "below_conduction_band_eV": 1.14}]}, "ground_state": {"method": "r²SCAN", "program": "our DFT code", "energy_above_hull_meV_per_atom": 36, "magnetic_order": "none"}, "notes_on_the_results": {"notes": ["As the Fermi level rises through the gap, the defect's charge goes from +1 to 0, then −1. (+1/0) lies 0.13 eV above the valence-band top and 3.68 eV below the conduction-band bottom. (0/−1) lies 2.67 eV above the valence-band top and 1.14 eV below the conduction-band bottom.", "Counting from the valence-band top, the study from r²SCAN's energies, in the same gap, has (+1/0) at 0.65 eV; (0/−1) at 2.72 eV.", "At a charge of 0, with two unpaired electrons and 89% of the atoms' spin on one Ni, it has 3 S at 2.33 Å and 1 Se at 2.48 Å, where Mg had 3 S at 2.45 Å and 1 Se at 2.57 Å. At a charge of −1, with one unpaired electron and 98% of the atoms' spin on one Ni, it has 3 S at 2.31 to 2.34 Å and 1 Se at 2.49 Å, where Mg had 3 S at 2.45 Å and 1 Se at 2.57 Å. At a charge of +1, with three unpaired electrons and 67% of the atoms' spin on one Ni, it has 3 S at 2.27 Å and 1 Se at 2.40 Å, where Mg had 3 S at 2.45 Å and 1 Se at 2.57 Å.", "In HSE06 some of the charge is in a band at a charge of +4, so that state is left out.", "HSE06 often makes so wide a gap too narrow, by a few tenths of an eV or, in the widest, by over 2 eV, so levels may lie further from one edge or both than is given, and one just inside the true gap may be missed."]}, "run_times": {"this_property": ["Our DFT code, r²SCAN single point (12 atoms, 36 k-points): 14 s on 4 vCPUs (Intel Xeon Platinum 8259CL).", "Our DFT code, HSE06 single point (12 atoms, 3×3×3 k-mesh): 29 s on 16 vCPUs (AMD EPYC).", "Our DFT code, r²SCAN single point with band energies (12 atoms, 105 k-points, bands at 4 k-points): 11 s on 4 vCPUs (Intel Xeon 6975P-C).", "Our DFT code, r²SCAN DFPT Γ-point phonons, permittivity and Born charges with their ground state (12 atoms, 36 k-points, further k-points of its own for the field's response): 39 s on 16 vCPUs (AMD EPYC).", "pydefect, finite-size charge corrections, 38 runs: 1 to 4 s each on 4 vCPUs, summing to 85 s.", "Its runs, timed or not, include those on the perfect crystal, and the semilocal search for the defect's structures."]}}